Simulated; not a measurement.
{"formula": "Ni21Zn2B20", "space_group": "I4/mmm", "property": "vacancy", "of": {"defect": "B vacancy", "site": ["B", "16n", 0, 0.3003, 0.3453], "charge": 0}, "method": {"name": "r²SCAN supercell, relaxed in a fixed cell", "program": "dft", "known_error": "In 25 pure metals the vacancy's energy was 0.3 eV from the measured one on average and up to 1.1 eV off; no alloy or metallic compound was checked, and of magnetic compounds only two oxides, whose O vacancies were 0.3 and 0.9 eV too high."}, "notes": ["It is in a supercell of 86 atoms that repeats every 8.7 Å.", "In the compound the chemical potential of B is at most its element's, and wherever it is lower, the vacancy costs less by as much.", "An element's sites are numbered in the order in which the structure lists them."], "values": {"formation_energy_with_its_atom_put_in_its_element_eV": 0.82, "the_same_with_no_atom_moved_eV": 1.1, "element_as": "α-rhombohedral B (space group R-3m)", "change_of_net_moment_muB": 0.0}, "structure": {"cell": {"a": 7.139, "c": 14.147}, "sites": [["Ni", "2a", 0, 0, 0], ["Ni", "4d", 0, 0.5, 0.25], ["Ni", "4e", 0, 0, 0.3615], ["Ni", "8f", 0.25, 0.25, 0.25], ["Ni", "8j", 0.2403, 0.5, 0], ["Ni", "16n", 0, 0.2997, 0.1007], ["Zn", "4e", 0, 0, 0.1896], ["B", "8h", 0.2017, 0.2017, 0], ["B", "16m", 0.2065, 0.2065, 0.3942], ["B", "16n", 0, 0.3003, 0.3453]], "relaxed_in": "r²SCAN", "starting_structure": "a measured one from the Crystallography Open Database"}, "ground_state": {"method": "r²SCAN", "program": "dft", "energy_above_hull_meV_per_atom": 0, "magnetic_order": "none"}, "notes_on_the_results": {"notes": ["Of the sites that DFT relaxed, the cheapest is B3.", "Relaxing moves the nearest atoms: 2 B by 0.09 Å inwards; 1 Ni by 0.18 Å inwards.", "A learned potential (PET-OMat) gave DFT its first guesses, and found no other low minimum by pushing the atoms around this vacancy. Also relaxed: B1, 0.18 eV higher (its largest move is B's 0.11 Å); B2, 0.19 eV higher (its largest move is Ni's 0.16 Å). That comparison is only on the relaxation's coarser k-points."]}, "run_times": {"this_property": ["The learned potential PET-OMat, relaxations of a supercell with a vacancy (85 atoms, 3 defect positions): 71 s on 16 vCPUs (AMD EPYC).", "r²SCAN relaxation in a fixed cell, 4 runs (3×3×3 k-mesh): from 43 s (85 atoms, 4 steps) to 2.5 min (86 atoms, 4 steps) on 16 vCPUs (Intel Xeon), summing to 6.6 min.", "r²SCAN single point, 11 runs: from 37 s (85 atoms, 3×3×3 k-mesh) to 11 min (85 atoms, 192 k-points) on 16 vCPUs (Intel Xeon), summing to 31 min.", "r²SCAN single point (43 atoms, 54 k-points): 41 s on 4 vCPUs (Intel Xeon).", "Together these used 10 vCPU-hours.", "Its runs, timed or not, include those on the perfect crystal, but not any shared ones behind its element's energy."]}}